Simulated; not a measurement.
{"formula": "Cs4NpF10", "space_group": "I4/m", "property": "band gap", "method": {"name": "HSE06, without phonons or spin–orbit coupling", "program": "dft", "known_error": "We have no test on such magnets, and in our tests on four magnetic dioxides of actinides HSE06 missed the measured gap by 0.3 eV on average."}, "notes": ["Whether the gap is direct is judged in the zone of the magnetic cell, which is twice as large as the crystal's primitive cell and folds its bands.", "Spin–orbit coupling, which is left out, splits a partly filled f shell, and may change this gap markedly.", "The remaining notes are on the crystal's structure and ground state.", "A partly filled 5f shell has several states in r²SCAN, and a calculation can end in one that is up to 0.1 eV per atom above the lowest, with another gap and another ranking of the magnetic orders.", "The ground state's moments on neptunium are the spins alone, without the orbital moments that spin–orbit coupling brings. The real moments on neptunium, and their order, may be quite different, or they may vanish.", "r²SCAN puts the filled 5f levels of neptunium too high and the empty ones too low, so the real gap may be much wider than r²SCAN's, as it was by 1.5 to 2 eV in our tests of three dioxides.", "r²SCAN can choose the wrong magnetic order, or give one to a crystal that really has none."], "structure": {"cell": {"a": 10.201, "c": 6.777}, "sites": [["Cs", "8h", 0.1952, 0.4067, 0], ["Np", "2a", 0, 0, 0], ["F", "4d", 0, 0.5, 0.25], ["F", "16i", 0.0819, 0.1484, 0.1813]], "relaxed_in": "r²SCAN", "starting_structure": "a calculated one from the Alexandria database"}, "values": {"band_gap_eV": 1.7, "gap_type": "direct", "least_direct_gap_eV": 1.7, "band_gap_with_spin_orbit_eV": null}, "ground_state": {"method": "r²SCAN", "program": "dft", "energy_above_hull_meV_per_atom": 0, "band_gap_eV": 0.4, "band_gap_with_spin_orbit_eV": 0.3, "magnetic_order": "antiferromagnetic"}, "notes_on_the_results": {"notes": ["HSE06 with spin–orbit coupling isn't set up here for magnets. The change that the coupling makes in r²SCAN would leave a gap of 1.60 eV, but what it does to this partly filled shell there needn't hold in HSE06."]}, "run_times": {"this_property": ["HSE06 single point with band energies, 2 runs (30 atoms, 18 k-points, bands at 7 k-points, spin-polarised): 21 to 22 min each on 32 vCPUs (Intel Xeon).", "PBEsol+U single point, 2 runs (30 atoms, 6 k-points, spin-polarised): 46 to 62 s each on 4 vCPUs (Intel Xeon).", "PBEsol+U search for the lowest filling of the orbitals (30 atoms, 6 k-points, spin-polarised, light settings): 11 min on 4 vCPUs (Intel Xeon).", "Together these used 24 vCPU-hours."]}}